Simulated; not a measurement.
{"formula": "Sn3Se4", "space_group": "R-3m", "property": "lattice thermal conductivity", "of": {"temperature_K": 300}, "method": {"name": "the phonons' Boltzmann equation with three-phonon, four-phonon and isotope scattering but none by electrons, and wave-like tunnelling between branches, on forces from r²SCAN+rVV10", "program": "The DFT code, phono3py 4.13 and FourPhonon 1.3, with our own scripts for the force constants", "known_error": "In our test on six metals, against the lattice's part in published calculations that have the electrons' scattering, three came within 15% and three were about 2 to 4 times too high, and four carbides and nitrides that we checked for their high values were 4 to 9 times too high."}, "notes": ["The conductivity is a mean over directions, for the perfect lattice as it is at 0 K, whether or not that survives to this temperature.", "The force constants were fitted to the forces in 114 randomly displaced supercells, without the long-range forces of Born charges, which need a gap.", "Across weak bonds the value is the least sure: in three layered crystals, other random supercells moved it by 11 to 24%, and the ratio of the best direction to the worst by up to 37%.", "The strongest bonds set the cubic forces' share, which says little of a loosely held atom.", "The carriers' medians are weighted by the heat that each mode carries, and that of the free path needn't be the product of the other two. These medians follow whichever modes still carry the heat, so more scattering can raise them.", "The carriers' speed along a direction is only its part that way, and the figures that name no direction are of the mean.", "Branches are counted from the lowest at each wavevector.", "The phonons' mesh has 1,521 wavevectors, and a listed mode's share of the heat is that of all its equivalent wavevectors together. The modes nearest Γ also stand for the longer waves that the mesh misses, so their shares, and those of the lowest frequencies, depend on the mesh.", "Tunnelling between branches is in the conductivity, and is left out of the shares of the heat and of the medians.", "The grains' walls are taken to scatter every phonon. The values by axis within one grain have the bulk crystal's tunnelling.", "An element's sites are numbered in the order in which the structure lists them.", "The heat capacity and the diffusivity too are the vibrations' alone.", "The supercells' electrons are smeared by 0.2 eV, which weakens any anomaly that comes from the Fermi surface.", "Wavevectors q are in the reciprocal axes of the conventional cell.", "The values leave out spin–orbit coupling."], "structure": {"cell": {"a": 4.046, "c": 39.178}, "sites": [["Sn", "3a", 0, 0, 0], ["Sn", "6c", 0, 0, 0.2409], ["Se", "6c", 0, 0, 0.1295], ["Se", "6c", 0, 0, 0.3756]], "relaxed_in": "r²SCAN+rVV10", "starting_structure": "a calculated one from the Alexandria database"}, "values": {"conductivity_W_per_m_K": 1.8, "conductivity_by_axis_W_per_m_K": {"a": 2.4, "b": 2.4, "c": 0.41}, "isotopically_pure_conductivity_W_per_m_K": 1.8, "conductivity_in_100_nm_grains_W_per_m_K": 1.4, "conductivity_by_axis_within_one_100_nm_grain_W_per_m_K": {"a": 2.0, "b": 2.0, "c": 0.32}, "frequency_below_which_heat_is_carried_in_100_nm_grains_cm-1": {"50%": 46, "90%": 80}, "percent_of_heat_by_the_lowest_three_branches_in_100_nm_grains": 59, "lattice_thermal_diffusivity_mm2_per_s": 1.1, "isochoric_heat_capacity_MJ_per_m3_K": 1.53, "heat_carriers": {"median_free_path_nm": 13, "median_speed_km_per_s": 1.5, "median_lifetime_ps": 8.0, "percent_of_heat_capacity_that_carries_half_the_heat": 3.3}, "heat_carriers_along_the_best_direction": {"median_speed_km_per_s": 1.3, "median_lifetime_ps": 7.9, "percent_of_heat_capacity_that_carries_half_the_heat": 2.2}, "heat_carriers_along_the_worst_direction": {"median_speed_km_per_s": 0.67, "median_lifetime_ps": 16, "percent_of_heat_capacity_that_carries_half_the_heat": 0.37}, "frequency_below_which_heat_is_carried_cm-1": {"50%": 41, "90%": 77}, "percent_of_heat_by_frequency_cm-1": {"0 to 20": 17, "20 to 30": 19, "30 to 40": 13, "40 to 50": 15, "50 to 60": 13, "60 to 70": 10, "70 to 80": 5, "80 to 90": 3, "90 to 100": 1, "over 100": 5}, "percent_of_heat_by_branch": {"1": 20, "2": 23, "3": 22, "4": 10, "5": 8, "6": 3, "7 to 21": 14}, "modes_that_carry_the_most_heat": [{"branch": 3, "at": "q = (1/13, 0, 0)", "equivalent_wavevectors": 6, "frequency_cm-1": 25, "speed_km_per_s": 3.1, "lifetime_ps": 29, "percent_of_heat": 3.4}, {"branch": 3, "at": "q = (0, 1/13, 1/3)", "equivalent_wavevectors": 6, "frequency_cm-1": 24, "speed_km_per_s": 2.9, "lifetime_ps": 26, "percent_of_heat": 2.3}, {"branch": 2, "at": "q = (1/13, 0, 0)", "equivalent_wavevectors": 6, "frequency_cm-1": 13, "speed_km_per_s": 1.8, "lifetime_ps": 57, "percent_of_heat": 2.2}, {"branch": 2, "at": "q = (0, 1/13, 1/3)", "equivalent_wavevectors": 6, "frequency_cm-1": 15, "speed_km_per_s": 1.8, "lifetime_ps": 59, "percent_of_heat": 1.9}, {"branch": 2, "at": "q = (1/13, 0, 1/3)", "equivalent_wavevectors": 6, "frequency_cm-1": 14, "speed_km_per_s": 1.8, "lifetime_ps": 40, "percent_of_heat": 1.5}, {"branch": 3, "at": "q = (1/13, 0, 1/3)", "equivalent_wavevectors": 6, "frequency_cm-1": 26, "speed_km_per_s": 2.9, "lifetime_ps": 15, "percent_of_heat": 1.4}, {"branch": 1, "at": "q = (0, 1/13, 1/3)", "equivalent_wavevectors": 6, "frequency_cm-1": 12, "speed_km_per_s": 1.8, "lifetime_ps": 32, "percent_of_heat": 1.1}, {"branch": 1, "at": "q = (1/13, 0, 0)", "equivalent_wavevectors": 6, "frequency_cm-1": 10, "speed_km_per_s": 1.8, "lifetime_ps": 23, "percent_of_heat": 1.0}], "heat_capacity_weighted_anharmonic_linewidth_percent_of_frequency": 2.3, "cubic_forces_at_classical_thermal_displacements_percent_of_harmonic": 24, "four_phonon_percent_of_heat_carrying_phonons_scattering": 8, "tunnelling_percent_of_conductivity": 6}, "ground_state": {"method": "r²SCAN+rVV10", "program": "dft", "energy_above_hull_meV_per_atom": 39, "magnetic_order": "none"}, "notes_on_the_results": {"notes": ["In r²SCAN+rVV10 the crystal has no gap, or one of under 0.1 eV. Heat that electrons carry, which is most of a good metal's, is left out, and so is their scattering of phonons. In our test, InAs, InSb and black phosphorus, whose calculated gaps are under 0.1 eV, came within 13% of their measured conductivities. Cu, TiC and θ-TaN came within 15% of the lattice's part in published calculations that have that scattering, but W was 4 times as high. Al was about 2 to 3.5 times as high as published even without it. TiN, HfN, TaC and NbC, which were checked for their high values, were 4 to 9 times as high as published lattice parts.", "The conductivity would be 10% higher without four-phonon scattering, and 7% lower in the relaxation-time approximation.", "Our own correction for the longest sound waves, which phono3py's mesh samples poorly, gives 7% of the conductivity.", "Tunnelling isn't calculated again for the mean values without four-phonon scattering, with one isotope of each element and in grains, but is held at 0.11 W/(m K).", "By the fitted force constants, the lowest optical mode at Γ is 29 cm⁻¹, moving the atoms mostly perpendicular to c, with 61% of its kinetic energy on Sn (61% on Sn2) and 39% on Se (35% on Se1); and the lowest mode of the waves that double the cell, at q = (0, 0, 3/2), is 12 cm⁻¹, moving the atoms mostly perpendicular to c, with 54% of its kinetic energy on Sn (34% on Sn2 and 20% on Sn1) and 46% on Se (24% on Se2 and 22% on Se1). Under 40 cm⁻¹ the fit can be off by tens of cm⁻¹, and can hide a weak instability. But a separate calculation by frozen waves gave 11 cm⁻¹ for the lowest optical mode at Γ. So at least one of the two calculations is off there, and the conductivity may be too.", "A separate calculation of its harmonic spectrum, by frozen waves, found no imaginary mode at its own wavevectors."]}, "run_times": {"this_property": ["Drawing of randomly displaced supercells: 1 s on 4 vCPUs (AMD EPYC).", "r²SCAN+rVV10 single point, 118 runs: from 14 s (21 atoms, 36 k-points) to 64 s (35 atoms, 54 k-points) on 16 vCPUs (AMD EPYC), summing to 49 min.", "phono3py and FourPhonon, phonon Boltzmann transport with three-phonon scattering and randomly sampled four-phonon processes, after a fit of force constants to given forces (7 atoms, 1,521 three-phonon q-points): 3.6 min on 16 vCPUs (AMD EPYC).", "Together these used 14 vCPU-hours."]}}